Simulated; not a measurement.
{"formula": "BaLaAg3", "space_group": "Cmcm", "property": "electric field gradients and quadrupole couplings", "method": {"name": "r²SCAN", "program": "dft", "known_error": "In our tests on 74 crystals, none a known magnet or with a U, 83 quadrupole couplings lay typically 10% from the measured ones, but small ones can be far off, and in four salts with nearly degenerate d orbitals Fe's Mössbauer splittings were mostly 1.6 to 3 times too large."}, "notes": ["The gradients are for atoms at rest. Vzz is the tensor's principal value of largest size. A coupling is the size of eQVzz/h, for the isotope's tabulated quadrupole moment Q (Stone, IAEA, INDC(NDS)-0833, 2021). A site's number counts its element's sites in the structure's order.", "The gradients are those of the magnetic state, whose order, uneven filling of the orbitals or slight distortion can give a site a gradient or an asymmetry that the structure's symmetry forbids. Where it makes a site's atoms differ, the largest is given. An NQR line leaves out the hyperfine field of that order, which would split it."], "caution": "Some of these results are doubtful; see the notes after them.", "structure": {"cell": {"a": 4.202, "b": 29.188, "c": 4.771}, "sites": [["Ba", "4c", 0, 0.0735, 0.25], ["La", "4c", 0, 0.7928, 0.25], ["Ag", "4c", 0, 0.3776, 0.25], ["Ag", "4c", 0, 0.4748, 0.25], ["Ag", "4c", 0, 0.6777, 0.25]], "relaxed_in": "r²SCAN", "starting_structure": "a calculated one from the Alexandria database"}, "values": {"sites": {"Ba": {"Vzz_1e21_V_per_m2": 2.78, "asymmetry": 0.44, "isotope": "137Ba", "quadrupole_coupling_size_MHz": 15.9, "highest_NQR_line_MHz": 8.18}, "La": {"Vzz_1e21_V_per_m2": -1.05, "asymmetry": 0.05, "Vzz_axis": "along a", "isotope": "139La", "quadrupole_coupling_size_MHz": 5.22, "highest_NQR_line_MHz": 1.12}, "Ag1": {"Vzz_1e21_V_per_m2": 9.82, "asymmetry": 0.11}, "Ag2": {"Vzz_1e21_V_per_m2": 7.79, "asymmetry": 0.15}, "Ag3": {"Vzz_1e21_V_per_m2": 8.4, "asymmetry": 0.13}}}, "ground_state": {"method": "r²SCAN", "program": "dft", "energy_above_hull_meV_per_atom": 29, "magnetic_order": "ferromagnetic", "kind_of_order_is_decided_in_this_method": false}, "notes_on_the_results": {"notes": ["At La, a coarser mesh of k-points changes the gradient by 6%.", "At Ba, Ag1, Ag2 and Ag3, a coarser mesh of k-points may change the gradient by up to a quarter, or by 0.04 × 10²¹ V/m² where it is small.", "The remaining notes are on the crystal's structure and ground state.", "The magnetic order is undecided, since a rougher run with opposed spins, which are slight within the atomic spheres, ended near or below parallel spins and wasn't followed up. DFT often gives a metal weak moments that the real one lacks, so this one's may not be real."]}, "run_times": {"this_property": ["r²SCAN single point with electric field gradients, 2 runs (10 atoms, spin-polarised): 2.2 min (630 k-points) and 3.7 min (1,440 k-points) on 16 vCPUs (Intel Xeon)."]}}